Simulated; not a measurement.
{"formula": "CaYZn3", "space_group": "Cmcm", "property": "electric field gradients and quadrupole couplings", "method": {"name": "r²SCAN", "program": "dft", "known_error": "In our tests on 74 crystals, 83 quadrupole couplings of various elements lay typically 10% from the measured ones, and within 25% four times in five, though small ones can be far off."}, "notes": ["The gradients are for atoms at rest. Vzz is the tensor's principal value of largest size. A coupling is the size of eQVzz/h, for the isotope's tabulated quadrupole moment Q (Stone, IAEA, INDC(NDS)-0833, 2021). A site's number counts its element's sites in the structure's order."], "caution": "Some of these results are doubtful; see the notes after them.", "values": {"sites": {"Ca": {"Vzz_1e21_V_per_m2": -0.39, "asymmetry": 0.83, "isotope": "43Ca", "quadrupole_coupling_size_MHz": 0.387, "highest_NQR_line_MHz": 0.077}, "Y": {"Vzz_1e21_V_per_m2": -3.92, "asymmetry": 0.29}, "Zn1": {"Vzz_1e21_V_per_m2": 7.36, "asymmetry": 0.17, "Vzz_axis": "along a", "isotope": "67Zn", "quadrupole_coupling_size_MHz": 21.7, "highest_NQR_line_MHz": 6.48}, "Zn2": {"Vzz_1e21_V_per_m2": 7.01, "asymmetry": 0.12, "Vzz_axis": "along a", "isotope": "67Zn", "quadrupole_coupling_size_MHz": 20.7, "highest_NQR_line_MHz": 6.18}, "Zn3": {"Vzz_1e21_V_per_m2": 7.38, "asymmetry": 0.1, "Vzz_axis": "along a", "isotope": "67Zn", "quadrupole_coupling_size_MHz": 21.8, "highest_NQR_line_MHz": 6.51}}}, "structure": {"cell": {"a": 3.694, "b": 27.412, "c": 4.395}, "sites": [["Ca", "4c", 0, 0.2049, 0.25], ["Y", "4c", 0, 0.9313, 0.25], ["Zn", "4c", 0, 0.3372, 0.25], ["Zn", "4c", 0, 0.5226, 0.25], ["Zn", "4c", 0, 0.6141, 0.25]], "relaxed_in": "r²SCAN", "starting_structure": "a calculated one from the Alexandria database"}, "ground_state": {"method": "r²SCAN", "program": "dft", "energy_above_hull_meV_per_atom": 30, "magnetic_order": "none"}, "notes_on_the_results": {"notes": ["At Ca and Y, a coarser mesh of k-points may change the gradient by up to a quarter, or by 0.04 × 10²¹ V/m² where it is small.", "Where the asymmetry is near 1, Vzz's sign and axis say little."]}, "run_times": {"this_property": ["r²SCAN single point with electric field gradients, 2 runs (10 atoms): 16 s (960 k-points) and 34 s (2,375 k-points) on 16 vCPUs (AMD EPYC)."]}}